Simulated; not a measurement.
{"formula": "Hg4InBr", "space_group": "P-1", "property": "electric field gradients and quadrupole couplings", "method": {"name": "r²SCAN", "program": "dft", "known_error": "These runs use's own PAW data, which differ from the ground state's."}, "notes": ["The gradients are for atoms at rest. Vzz is the tensor's principal value of largest size. A coupling is the size of eQVzz/h, for the isotope's tabulated quadrupole moment Q (Stone, IAEA, INDC(NDS)-0833, 2021). A site's number counts its element's sites in the structure's order.", "Spin–orbit coupling is left out, which can move the gradients at and beside Hg and In. In our tests it moved some heavy elements' by next to nothing, and Bi's in Bi₂Se₃ by over half.", "The remaining notes are on the crystal's structure and ground state.", "The crystal's structure is within 0.1 Å of space group C2/m."], "caution": "Some of these results are doubtful; see the notes after them.", "structure": {"cell": {"a": 6.948, "b": 6.123, "c": 5.775, "alpha": 128.4, "beta": 98.36, "gamma": 100.26}, "sites": [["Hg", "2i", 0.3428, 0.388, 0.6255], ["Hg", "2i", 0.3409, 0.9526, 0.7173], ["In", "1a", 0, 0, 0], ["Br", "1c", 0, 0.5, 0]], "relaxed_in": "r²SCAN", "starting_structure": "a calculated one from the Alexandria database"}, "values": {"sites": {"Hg1": {"Vzz_1e21_V_per_m2": -7.4, "asymmetry": 0.57, "Vzz_axis": "towards a neighbouring Hg", "isotope": "201Hg", "quadrupole_coupling_size_MHz": 69.2, "highest_NQR_line_MHz": 36.4}, "Hg2": {"Vzz_1e21_V_per_m2": -7.21, "asymmetry": 0.56, "Vzz_axis": "towards a neighbouring Hg", "isotope": "201Hg", "quadrupole_coupling_size_MHz": 67.4, "highest_NQR_line_MHz": 35.5}, "In": {"Vzz_1e21_V_per_m2": 6.28, "asymmetry": 0.49, "isotope": "115In", "quadrupole_coupling_size_MHz": 117, "highest_NQR_line_MHz": 19.2}, "Br": {"Vzz_1e21_V_per_m2": 7.3, "asymmetry": 0.06, "isotope": "79Br", "quadrupole_coupling_size_MHz": 54.5, "highest_NQR_line_MHz": 27.3}}}, "ground_state": {"method": "r²SCAN", "program": "dft", "energy_above_hull_meV_per_atom": null, "magnetic_order": "none"}, "notes_on_the_results": {"notes": ["At In and Br, a coarser mesh of k-points may change the gradient by up to a quarter, or by 0.04 × 10²¹ V/m² where it is small.", "We haven't compared a gradient at Hg1 and Hg2 with measurement, so the known error doesn't cover it.", "The remaining notes are on the crystal's structure and ground state.", "The crystal's relaxation moved far from the starting structure.", "We don't give the energy above the hull, which is in doubt."]}, "run_times": {"this_property": ["r²SCAN single point with electric field gradients (6 atoms, 2,464 k-points): 83 s on 16 vCPUs (Intel Xeon).", "r²SCAN single point with electric field gradients on a coarser k-mesh as a check (6 atoms, 1,152 k-points): 20 s on 16 vCPUs (Intel Xeon).", "Together these used 27 vCPU-minutes."]}}